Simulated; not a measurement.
{"formula": "La2SiO4(CO3)", "space_group": "P-1", "property": "Seebeck coefficient against doping and temperature", "of": {"carriers": "holes"}, "method": {"name": "Boltzmann equation at a constant relaxation time, on r²SCAN's bands with spin–orbit coupling", "program": "The DFT code and BoltzTraP2 26.3.1", "known_error": "In our only tests with gaps over 1 eV in r²SCAN, on three oxides and TiCoSb, whose gaps reach 2.2 eV, it fell short of all 14 measured coefficients, typically by a third."}, "notes": ["BoltzTraP2 interpolated the bands from 151 k-points that symmetry leaves distinct, and misses further points near the edges by about 1 meV.", "Each mass is that of one parabolic band with as many holes and the same conductivity or Seebeck coefficient.", "The values without an axis are for grains of all orientations side by side. In so low a symmetry the axes are the conductivity's principal ones, which are found anew at each doping and temperature.", "While one sign of carrier conducts, the coefficient depends on how the relaxation time changes with energy, and not on its length. The second set of values has scattering in proportion to the density of states, which in doped crystals missed measurements by more, nearly always falling short, and sometimes had the wrong sign.", "The highest power factor is sought among the dopings of 10¹⁷ to 10²¹ per cm³ that give the coefficient the carriers' own sign, and leave the Fermi level within 0.5 eV of the gap.", "Doping only moves the Fermi level in the static crystal's bands, which is crude at 10²¹ per cm³. Phonon drag and polarons are left out, and whether the crystal can be so doped or so heated isn't calculated.", "The remaining notes are on the crystal's structure and ground state.", "The gap in r²SCAN is typically 20 to 30% too narrow, by our tests."], "structure": {"cell": {"a": 6.751, "b": 6.759, "c": 7.028, "alpha": 94.42, "beta": 117.38, "gamma": 90.76}, "sites": [["La", "2i", 0.2177, 0.361, 0.2888], ["La", "2i", 0.2496, 0.0956, 0.7886], ["Si", "2i", 0.2471, 0.8502, 0.2711], ["C", "2i", 0.3155, 0.5969, 0.7666], ["O", "2i", 0.0141, 0.723, 0.1013], ["O", "2i", 0.1628, 0.0181, 0.3987], ["O", "2i", 0.1735, 0.7255, 0.7531], ["O", "2i", 0.2407, 0.4244, 0.6617], ["O", "2i", 0.3647, 0.9706, 0.1539], ["O", "2i", 0.4036, 0.6916, 0.4278], ["O", "2i", 0.475, 0.3613, 0.1201]], "relaxed_in": "r²SCAN", "starting_structure": "a guess, made by putting other elements into another crystal's structure, and relaxing or resizing it with learned potentials"}, "values": {"net_doping_per_cm3": [1e+18, 1e+19, 1e+20, 1e+21], "seebeck_coefficient_microvolt_per_K": {"300 K": [635, 438, 245, 86], "600 K": [719, 521, 324, 136], "900 K": [761, 563, 365, 170]}, "seebeck_coefficient_with_scattering_by_density_of_states_microvolt_per_K": {"300 K": [570, 373, 183, 30], "600 K": [659, 461, 265, 81], "900 K": [710, 512, 314, 123]}, "seebeck_coefficient_by_axis_microvolt_per_K": {"best conducting": {"300 K": [636, 438, 246, 85], "600 K": [718, 519, 322, 132], "900 K": [757, 559, 361, 165]}, "second": {"300 K": [639, 442, 250, 99], "600 K": [733, 535, 338, 152], "900 K": [775, 577, 379, 184]}, "third": {"300 K": [626, 428, 234, 67], "600 K": [705, 506, 309, 122], "900 K": [755, 557, 359, 169]}}, "conductivity_over_relaxation_time_1e18_per_ohm_m_s": {"300 K": [0.01, 0.1, 0.99, 7.8], "600 K": [0.0072, 0.072, 0.7, 5.8], "900 K": [0.0051, 0.051, 0.51, 4.3]}, "conductivity_over_relaxation_time_by_axis_1e18_per_ohm_m_s": {"best conducting": {"300 K": [0.02, 0.2, 1.9, 15], "600 K": [0.014, 0.14, 1.4, 11], "900 K": [0.0099, 0.099, 0.98, 8.3]}, "second": {"300 K": [0.0061, 0.061, 0.6, 5.0], "600 K": [0.0047, 0.047, 0.46, 4.0], "900 K": [0.0036, 0.036, 0.35, 3.1]}, "third": {"300 K": [0.0044, 0.044, 0.43, 2.9], "600 K": [0.0028, 0.028, 0.27, 2.1], "900 K": [0.0019, 0.019, 0.19, 1.5]}}, "fermi_level_below_the_valence_band_top_eV": {"300 K": [-0.13, -0.07, 0.0, 0.1], "600 K": [-0.32, -0.2, -0.08, 0.06], "900 K": [-0.54, -0.36, -0.18, 0.02]}, "conductivity_mass_in_electron_masses": {"300 K": [2.8, 2.8, 2.9, 3.6], "600 K": [3.9, 3.9, 4.0, 4.9], "900 K": [5.5, 5.5, 5.6, 6.5]}, "seebeck_mass_in_electron_masses": {"300 K": [3.0, 3.0, 3.0, 3.0], "600 K": [2.9, 2.9, 2.9, 2.6], "900 K": [2.6, 2.6, 2.6, 2.5]}, "highest_power_factor_over_relaxation_time_1e10_W_per_m_K2_s": {"300 K": 7.4, "600 K": 12, "900 K": 13}, "doping_at_that_power_factor_per_cm3": {"300 K": 4e+20, "600 K": 5e+20, "900 K": 8e+20}, "seebeck_coefficient_at_that_power_factor_microvolt_per_K": {"300 K": 150, "600 K": 184, "900 K": 192}, "gap_of_these_bands_eV": 4.86}, "ground_state": {"method": "r²SCAN", "program": "dft", "energy_above_hull_meV_per_atom": 0, "magnetic_order": "none"}, "notes_on_the_results": {"notes": ["The bands have a gap of 4.86 eV, against a gap of 4.85 eV without spin–orbit coupling. r²SCAN puts empty f bands too low and filled ones too high, so these results would be unreliable if the narrow f bands of La lay near a band edge, which this calculation doesn't tell.", "Within 0.3 eV of their top, the valence bands have maxima at Γ (one valley) and at the zone-boundary point k = (0, 0, 0.5) (one valley, 0.22 eV lower). Here k is in the reciprocal axes of the conventional cell. Valleys with a barrier of under 15 meV between them count as one."]}, "run_times": {"this_property": ["r²SCAN+SOC single point with band energies, 2 runs (22 atoms, 48 k-points): 83 s (bands at 76 k-points) and 1.7 min (bands at 115 k-points) on 16 vCPUs (Intel Xeon).", "BoltzTraP2, band interpolation and Boltzmann transport (22 atoms, 32 bands, 151 irreducible k-points): 6 s on 4 vCPUs (AMD EPYC).", "BoltzTraP2, band interpolation and search for valleys (22 atoms, 32 bands, 151 irreducible k-points): 2 s on 4 vCPUs (AMD EPYC).", "Together these used 50 vCPU-minutes."]}}